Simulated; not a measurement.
{"formula": "ZrMnPt2", "space_group": "I4/mmm", "property": "plasma frequency and Fermi velocity", "method": {"name": "r²SCAN", "program": "The DFT code and BoltzTraP2 26.3.1", "known_error": "In our tests on 28 metals, its plasma frequencies missed the measured ones by 13% in the median and were mostly too high, most of all in the magnets Fe and FeSn, at 1.7 and 2.6 times the measured."}, "notes": ["BoltzTraP2 interpolated the bands from 942 irreducible k-points. The sums over the Fermi surface are at 300 K, without spin–orbit coupling. The plasma frequency is Drude's, unscreened. All electrons are taken to have one mean free path λ, which isn't calculated. Correlations that make electrons heavier are left out.", "These are the figures of the magnetic order that is given, and can change much with that order.", "The remaining notes are on the crystal's structure and ground state.", "r²SCAN can give a metal moments that are too large, or that the real one lacks, and can choose the wrong order."], "values": {"plasma_frequency_eV": 2.1, "rms_fermi_velocity_1e5_m_per_s": 3.46, "resistivity_times_mean_free_path_1e-16_ohm_m2": 41.2, "lowest_plasma_frequency_eV": 2.06, "highest_plasma_frequency_eV": 2.18, "resistivity_times_mean_free_path_along_best_axis_1e-16_ohm_m2": 40.3, "resistivity_times_mean_free_path_along_worst_axis_1e-16_ohm_m2": 41.6}, "structure": {"cell": {"a": 4.124, "c": 7.765}, "sites": [["Zr", "2a", 0, 0, 0], ["Mn", "2b", 0, 0, 0.5], ["Pt", "4d", 0, 0.5, 0.25]], "relaxed_in": "r²SCAN", "starting_structure": "a calculated one from the Alexandria database"}, "ground_state": {"method": "r²SCAN", "program": "dft", "energy_above_hull_meV_per_atom": 74, "magnetic_order": "antiferromagnetic"}, "notes_on_the_results": {"notes": ["The plasma frequency is 2.06 eV in the ab plane and 2.18 along c, with a root mean square of 2.10. On their own k-mesh, these sums have 0.23 states per eV and atom at the Fermi level.", "The resistivity times λ is 41.6 × 10⁻¹⁶ Ω m² in the ab plane and 40.3 along c, with a harmonic mean of 41.2."]}, "run_times": {"this_property": ["r²SCAN single point with band energies, 8 runs (8 atoms, 648 k-points, spin-polarised): from 12 s (bands at 65 k-points) to 40 s (bands at 320 k-points) on 16 vCPUs (Intel Xeon), summing to 3.3 min.", "BoltzTraP2, band interpolation and Boltzmann transport, 4 runs (8 atoms, 14 bands): from 5 s (65 irreducible k-points) to 13 s (942 irreducible k-points) on 4 vCPUs (AMD EPYC), summing to 33 s.", "Together these used 55 vCPU-minutes."]}}